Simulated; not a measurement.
{"subject": "a clean grain boundary", "material": "Cu (fcc)", "boundary": "Σ27 (115)[1-10] symmetric tilt boundary", "method": "Plane-wave PAW DFT in our DFT code, at 0 K, without vibrations or spin–orbit coupling. The cell is a periodic bicrystal of 72 atoms, with two equivalent boundaries about 12 Å apart. r²SCAN relaxed its atoms (to 0.01 eV/Å, from a shaken start in place of the program's test for saddles) and its third vector, with the other two held at r²SCAN's bulk lattice. The boundary's energy is the bicrystal's excess over the perfect crystal, on the same k-points in the plane. The work of separation is the energy to part one boundary into two faces in the same repeat, so it has no plastic work and no larger reconstruction. The faces are as the cut leaves them, and may keep part of the boundary. r²SCAN relaxed the faces on a coarser mesh, and their energy is on the bicrystal's. The values in PBEsol and RPBE are single points on r²SCAN's structures, scaled evenly to each method's own bulk volume. The bicrystal's mesh has 104 k-points, a Gaussian smearing of 0.15 eV is extrapolated to none, and the smooth cutoff's middle is 450 eV in r²SCAN, 450 eV in PBEsol and 450 eV in RPBE. The search for lower electronic states was on for these energies.", "search": "Potentials only proposed the structures. 4,129 trials, many with annealing, varied the grains' slide and the boundary's number of atoms, in repeats of up to 6 coincidence cells. Most ran on the learned potential NEP89, and the learned potential PET-MAD ranked the best. The first two searches, which were independent, ended on the same energy. r²SCAN relaxed 7 candidates, and this is the lowest that ended soundly, or the simplest within 0.003 J/m² plus 0.7% of it. The cut is the weakest that the potential found among 61 flat and wavy ones, with the two weakest compared in r²SCAN.", "lab_check": "This sort missed its lab check, of clean boundaries in metals. The median of three of our higher-energy boundaries stood for a polycrystal. The energies were measured hot, and ours are at 0 K. Works of separation are unchecked.", "our_tests": "These are of samples from all our crystals. Of 62 boundaries searched again, about three times as long and from other seeds, 4 fell by 3 to 5% in energy and no other by over 1%. In 30, grains 1.7 times as thick changed the energy by 1.3% on average (at most 6.5%), and the excess volume by 0.03 Å (10% of its mean). Relaxing 13 again, with no symmetry and the program's own tolerances and test for saddles, left 12 within 0.5%, while one grain of the other transformed. On six, VASP's r²SCAN was within 3% of our DFT code's in the work of separation, and in the energy within 4%, or 0.003 J/m² for a twin of 0.02.", "doubts": ["Some of these results are doubtful; see the notes after them."], "geometry": {"relation": "The upper grain is the lower one turned by 180° about the boundary's normal.", "disorientation_deg": 31.6, "lower_grain's_directions": {"x": "[1-10]", "y": "[55-2]"}, "r²SCAN_lattice_constants_A": [3.576, 3.576, 3.576], "in_series": ["symmetric tilt about [1-10], at 31.6° (the tilt angle, which is 0° on (001))"]}, "boundary_energy_J_m2": {"r²SCAN": 0.767, "PBEsol": 0.784, "RPBE": 0.618}, "work_of_separation_J_m2": {"r²SCAN": 3.08, "PBEsol": 3.25, "RPBE": 2.17}, "r²SCAN_form": {"about": "A bond joins atoms within 3.05 Å. An atom is disturbed if its nearest shells, of twelve or more atoms, lie, as a root mean square, over a tenth of the shortest bond from their places in either grain. A hole's radius is the distance from its middle to the nearest nucleus. Counts are for one boundary.", "repeat_in_coincidence_cells": 2, "repeat's_area_A2": 33.2, "the_boundary's_plane_is": "a glide plane", "disturbed_atoms_per_nm2": 72.3, "net_bonds_missing_per_nm2": 6.0, "bonds_cut_in_separation_per_nm2": 66.2, "shortest_distances_A": {"bicrystal": {"Cu–Cu": 2.41}, "bulk": {"Cu–Cu": 2.53}}, "roomiest_hole's_radius_A": {"bicrystal": 1.9, "bulk": 1.79}}, "r²SCAN_sites": {"about": "The 12 most disturbed of the boundary's unlike sites, and then the bulk's.", "columns": ["element", "height_over_the_boundary_A", "in_each_repeat", "bonds", "shortest_bond_A", "mean_bond_A", "voronoi_volume_A3", "bader_charge_e"], "rows": [["Cu", 1.4, 2, 11, 2.47, 2.49, 11.5, 0.0], ["Cu", 2.29, 2, 12, 2.43, 2.5, 11.0, -0.02], ["Cu", 0.72, 2, 12, 2.41, 2.53, 11.3, -0.01], ["Cu", 0.28, 2, 12, 2.45, 2.55, 11.5, 0.0], ["Cu", 0.96, 2, 12, 2.41, 2.53, 11.4, -0.01], ["Cu", 3.09, 2, 11, 2.41, 2.49, 11.5, 0.0], ["Cu", 3.82, 2, 11, 2.41, 2.48, 11.2, -0.01], ["Cu", 1.01, 2, 12, 2.5, 2.57, 12.0, 0.02], ["Cu", 2.03, 2, 12, 2.45, 2.56, 11.7, 0.0], ["Cu", 3.0, 2, 13, 2.53, 2.64, 12.6, 0.04], ["Cu", 2.63, 2, 12, 2.5, 2.54, 11.5, 0.0], ["Cu", 4.17, 2, 12, 2.45, 2.53, 11.4, 0.0], ["Cu", "bulk", null, 12, 2.53, 2.53, 11.4, 0.0]]}, "r²SCAN_other_forms": [{"repeat_in_coincidence_cells": 2, "boundary_energy_J_m2": 0.769, "excess_volume_A3_per_A2": 0.21}, {"repeat_in_coincidence_cells": 2, "boundary_energy_J_m2": 0.77, "excess_volume_A3_per_A2": 0.1}], "r²SCAN_structure": {"about": "The relaxed bicrystal, in Cartesian Å. One boundary lies at z = 12.48, and the other at about 0.", "cell": [[2.528, 0.0, 0.0], [0.0, 13.138, 0.0], [0.0, 0.0, 24.966]], "atoms": ["Cu 0.00 7.56 0.28", "Cu 1.26 2.94 0.72", "Cu 0.00 10.71 0.96", "Cu 1.26 5.50 1.01", "Cu 1.26 12.79 1.40", "Cu 1.26 8.72 2.03", "Cu 0.00 1.59 2.29", "Cu 0.00 4.09 2.63", "Cu 0.00 6.68 3.00", "Cu 1.26 10.97 3.09", "Cu 1.26 0.13 3.82", "Cu 0.00 9.14 4.17", "Cu 1.26 2.54 4.24", "Cu 1.26 4.98 4.60", "Cu 0.00 11.62 5.17", "Cu 1.26 7.33 5.24", "Cu 0.00 0.90 5.82", "Cu 1.26 9.85 6.24", "Cu 0.00 3.28 6.24", "Cu 0.00 5.67 6.67", "Cu 1.26 12.37 7.25", "Cu 0.00 8.08 7.32", "Cu 1.26 1.59 7.88", "Cu 1.26 4.03 8.25", "Cu 0.00 10.57 8.31", "Cu 1.26 6.44 8.66", "Cu 1.26 8.73 9.39", "Cu 0.00 13.03 9.48", "Cu 0.00 2.48 9.85", "Cu 0.00 4.98 10.19", "Cu 1.26 10.99 10.45", "Cu 1.26 6.92 11.09", "Cu 1.26 1.07 11.48", "Cu 0.00 8.99 11.53", "Cu 1.26 3.62 11.77", "Cu 0.00 12.15 12.20", "Cu 0.00 5.58 12.77", "Cu 1.26 10.19 13.20", "Cu 0.00 2.43 13.44", "Cu 1.26 7.64 13.49", "Cu 1.26 0.35 13.88", "Cu 1.26 4.42 14.52", "Cu 0.00 11.55 14.77", "Cu 0.00 9.05 15.12", "Cu 0.00 6.46 15.49", "Cu 1.26 2.16 15.57", "Cu 1.26 13.01 16.30", "Cu 0.00 4.00 16.66", "Cu 1.26 10.60 16.72", "Cu 1.26 8.16 17.08", "Cu 0.00 1.51 17.65", "Cu 1.26 5.80 17.72", "Cu 0.00 12.24 18.30", "Cu 1.26 3.28 18.72", "Cu 0.00 9.85 18.72", "Cu 0.00 7.47 19.15", "Cu 1.26 0.77 19.73", "Cu 0.00 5.06 19.80", "Cu 1.26 11.54 20.37", "Cu 1.26 9.11 20.73", "Cu 0.00 2.57 20.79", "Cu 1.26 6.70 21.15", "Cu 1.26 4.40 21.88", "Cu 0.00 0.11 21.96", "Cu 0.00 10.65 22.33", "Cu 0.00 8.16 22.68", "Cu 1.26 2.15 22.93", "Cu 1.26 6.22 23.57", "Cu 1.26 12.07 23.96", "Cu 0.00 4.14 24.01", "Cu 1.26 9.51 24.25", "Cu 0.00 0.99 24.68"]}, "notes_on_the_results": {"doubts": ["The grains are distorted even in their middles (an atom's neighbours lie up to 0.22 Å from their places), so the two boundaries interact. ", "Its other forms may differ from it only in their grains' thickness."]}, "run_times": ["search for the boundary's low forms, on the learned potential NEP89 (in LAMMPS) and the learned potential PET-MAD, 2 runs: 1,178 to 1,213 s each on 16 vCPUs (AMD EPYC).", "r²SCAN relaxation of the bulk, in our DFT code (1 atoms): 13 s on 16 vCPUs (AMD EPYC).", "r²SCAN relaxation of one form of the boundary, with single points of it and of the perfect crystal, in our DFT code, 7 runs (36 to 76 atoms): 64 to 208 s each on 16 vCPUs (AMD EPYC).", "search for the boundary's lowest vacancy and self-interstitial, on the search's potentials (216 atoms): 193 s on 16 vCPUs (AMD EPYC).", "r²SCAN relaxation of the boundary's supercell, in our DFT code, 2 runs (216 atoms): 47 to 173 s each on 16 vCPUs (AMD EPYC).", "search for the weakest cut, on the learned potential PET-MAD (72 atoms): 78 s on 16 vCPUs (AMD EPYC).", "r²SCAN relaxation and single point of the cleaved cell, in our DFT code, 2 runs (72 atoms): 489 to 534 s each on 16 vCPUs (AMD EPYC).", "r²SCAN single points of the bicrystal and the perfect crystal, in our DFT code, 3 runs (72 to 76 atoms): 486 to 666 s each on 16 vCPUs (AMD EPYC).", "PBEsol relaxation of the bulk, in our DFT code (1 atoms): 12 s on 16 vCPUs (AMD EPYC).", "PBEsol single points of the bicrystal and the perfect crystal, in our DFT code (72 atoms): 283 s on 16 vCPUs (AMD EPYC).", "PBEsol single point of the cleaved cell, in our DFT code (72 atoms): 213 s on 16 vCPUs (AMD EPYC).", "RPBE relaxation of the bulk, in our DFT code (1 atoms): 13 s on 16 vCPUs (AMD EPYC).", "RPBE single points of the bicrystal and the perfect crystal, in our DFT code (18 atoms): 313 s on 16 vCPUs (AMD EPYC).", "RPBE single point of the cleaved cell, in our DFT code (72 atoms): 432 s on 16 vCPUs (AMD EPYC)."]}